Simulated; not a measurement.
{"step": "Mo(NH)I2* → MoNI2* + H*", "face": "β-Mo₂N(001)", "about": "Part of a network of reactions for the thermal atomic layer deposition of Mo2N on itself. The slab was cut from the crystal at rev-vdW-DF2's lattice (a = 4.244, c = 7.987 Å), and is 10.3 Å thick, with its lowest 67% of atoms held and Mo and N outermost. In rev-vdW-DF2 it had the lowest surface energy of 12 endings with the film's own formula, of 8 low-index faces that aren't polar, each in its smallest cell. In rev-vdW-DF2's tests of this slab with Cl, CO and an adatom, a finer k-mesh than the energies' moved an energy of adsorption by up to 0.03 eV (1.3%), a wider cell (where the site was the same) by 0.01 eV (0.4%), and more held layers by 0.01 eV (0.6%), where the percentages are of those energies' mean size. In rev-vdW-DF2 3.5% of the bulk crystal's phonon modes are imaginary, down to 125i cm⁻¹, so it may distort, though this slab didn't. By that functional's static energies this ending would take up more N wherever the film is stable, so a lone fragment here binds to a face that would probably be partly covered. Vibrations are taken on a rigid slab, so by the reduced mass the stretch of a bond to one of its N, other than H's, can be a quarter or more too low. The film is taken to be this form of the crystal, though it may grow in another, or be amorphous.", "method": "Plane-wave PAW DFT in our DFT code. rev-vdW-DF2 made the structures and vibrations, from starts that learned potentials proposed, and r²SCAN+rVV10, optB88-vdW and RPBE are single points on those structures. optB88-vdW is close kin to rev-vdW-DF2, so their agreement shows little, and RPBE has no dispersion, so it binds large fragments too weakly. A star marks what is adsorbed. Each fragment is alone in its cell on a clean face, where a film that grows is crowded and rough. Energies are electronic, with no zero-point energy unless they say so. The slab is Mo72N36, with its lowest 72 atoms held, in a cell of 1.08 nm² by 25 Å, with a dipole correction. Its k-mesh is 2×2 shifted for structures and 3×3 shifted for energies, which are extrapolated from a Gaussian smearing of 0.2 eV. Each energy had a search for lower electronic states. rev-vdW-DF2's also tested for a magnet, and the other methods have spin only where it found one. Wavenumbers are with the slab held still, so by the reduced mass the stretch of a bond to one of its atoms is too low, by up to about half where that atom is much the lighter. Reactants and products are each at their lowest found, and apart, from runs that aren't among those timed here. Atoms count as bonded within 1.22 times the sum of their covalent radii plus 0.1 Å, and hollows of different stacking aren't told apart.", "search": "The learned potential PET-MAD began 18 scans and 40 guesses with the bonds half made, and refined the lowest, which it also tried at 24 other places. Another learned potential climbed from 32 copies of the lowest tops. DFT tried 3 of the lowest paths, and a lower one may exist. Moves between sites and conformers are taken to be faster than the step. One calculator jumped between all these structures, which is the likely cause of any warning on its trajectory's energy.", "known_errors": ["Against 15 barriers of small molecules on Ru, Rh, Ir and NiAl, derived from measurements (three are those of functionals that match molecular beams, one of them RPBE), the mean absolute error was 0.41 eV (46% of the mean size) in rev-vdW-DF2, 0.50 (55%) in r²SCAN+rVV10, 0.35 (39%) in optB88-vdW and 0.16 (18%) in RPBE. On average rev-vdW-DF2 put the 7 from the gas 0.56 eV (77%) too low, the 5 splittings on the surface 0.29 eV (31%) too low and the 3 recombinations 0.28 eV (22%) too high. In rev-vdW-DF2, 29 differences between them of over 0.2 eV (0.87 on average) were 58% off, and 86% had the right sign. So rev-vdW-DF2 missed our pass mark (0.2 eV and 25%, with differences under 50% off and 85% right in sign). RPBE met it. Trends between faces are barely tested. No measured case had a halogen, a precursor or a large ligand, or was on Mo or a silicide.", "In all 26 whole reactions that were checked against tabulated enthalpies (of metal halides, carbonyls and RuO₄), all four methods put the way from the gaseous precursor to the film too far uphill, by a mean 1.6 to 1.9 eV a molecule (47% to 57% of the mean size). Their spread doesn't show this error, and how it's shared among the steps is unknown.", "A random 162 steps were searched again on PET-MAD alone, about three times as hard and from another seed. In rev-vdW-DF2 its top was over 0.1 eV lower (about 14% of a typical barrier) in 24, and that much higher in 11. Only 10 of the lower ones were converged saddles that lead to the products, and those were at most 0.5 eV lower.", "As a test of the program alone, VASP made r²SCAN+rVV10 single points on the same structures for 1099 steps of smaller fragments without spin. Its barriers differed from our DFT code's by a mean 0.004 eV (0.6% of their mean size), and by at most 0.03."], "outcome": "The top is a saddle that was converged on DFT's forces, with a negative curvature along its mode. DFT relaxations from its two sides gave the structures before and after it. Those could stop at 0.05 eV/Å, so either may be a shelf and no true minimum.", "top_above_the_reactants_eV": {"rev-vdW-DF2": 1.17, "r²SCAN+rVV10": 1.27, "optB88-vdW": 1.33, "RPBE": 1.53, "range": "0.36 eV, 27% of their mean size (0.16 eV without RPBE)"}, "reaction_energy_eV": {"rev-vdW-DF2": -0.08, "r²SCAN+rVV10": 0.01, "optB88-vdW": 0.04, "RPBE": 0.19, "range": "0.27 eV, of values near zero (0.12 eV without RPBE)", "signs": "differ"}, "rates": {"about": "By transition-state theory, at kT/h over the highest in free energy of the top and the two sides, with no tunnelling, diffusion or count of equivalent paths. Where two fragments meet, a constant is per site, and is to be multiplied by both coverages. The adsorbate's atoms vibrate harmonically on a rigid slab, with imaginary modes and those under 50 cm⁻¹ raised to that, which understates the entropy of what is loosely bound.", "°C": [200, 300, 400], "forward": {"rev-vdW-DF2_zero_point_change_to_the_top_eV": -0.18, "rev-vdW-DF2_prefactor_over_the_top_at_300_°C_per_s": "7.1e+12", "log10_rate_constant_per_s": {"rev-vdW-DF2": [2.2, 4.1, 5.5], "r²SCAN+rVV10": [1.2, 3.3, 4.8], "optB88-vdW": [0.6, 2.8, 4.3], "RPBE": [-1.5, 1.0, 2.8], "range": [3.7, 3.1, 2.7], "range_without_RPBE": [1.6, 1.3, 1.2]}}, "backward": {"rev-vdW-DF2_zero_point_change_to_the_top_eV": -0.02, "rev-vdW-DF2_prefactor_over_the_top_at_300_°C_per_s": "6.5e+12", "log10_rate_constant_per_s": {"rev-vdW-DF2": [-0.4, 2.0, 3.6], "r²SCAN+rVV10": [-0.4, 2.0, 3.6], "optB88-vdW": [-0.7, 1.7, 3.4], "RPBE": [-1.2, 1.2, 3.0], "range": [0.8, 0.8, 0.6], "range_without_RPBE": [0.3, 0.3, 0.2]}}}, "in_rev-vdW-DF2": {"apart": {"Mo(NH)I2*": "Mo to 3 Mo; I to 2 Mo (×2); N to 1 Mo", "MoNI2*": "Mo to 4 Mo; I to 2 Mo (×2); N to 2 Mo", "H*": "H to 4 Mo"}, "along_the_path": {"before": {"eV_against_the_top_on_the_structures_mesh": -1.09, "parting_N4–H5_Å": 1.03, "bonded": "Mo to 4 Mo and 1 N; I to 3 Mo; I to 2 Mo; N to 2 Mo"}, "top": {"eV_against_the_top_on_the_structures_mesh": 0.0, "parting_N4–H5_Å": 1.39, "bonded": "Mo to 4 Mo and 1 N; I to 3 Mo (×2); N to 2 Mo; H to 1 Mo"}, "after": {"eV_against_the_top_on_the_structures_mesh": -0.5, "parting_N4–H5_Å": 2.18, "bonded": "Mo to 4 Mo and 1 N; I to 3 Mo; I to 2 Mo; N to 2 Mo; H to 2 Mo"}}, "at_the_top": {"bonds_to_the_slab_Å": {"Mo1–N(s)": [1.98], "Mo1–Mo(s)": [2.53, 2.77, 2.84, 3.01], "I2–Mo(s)": [2.99, 3.03, 3.24], "I3–Mo(s)": [2.93, 3.18, 3.33], "N4–Mo(s)": [2.04, 2.14], "H5–Mo(s)": [1.95]}, "own_bonds_Å": {"Mo1–I2": 3.02, "Mo1–I3": 3.11, "Mo1–N4": 2.02}, "bader_charge_e": -1.21, "bader_charges_e": {"Mo1": 0.77, "I2": -0.43, "I3": -0.41, "N4": -1.16, "H5": 0.01}, "work_function_eV": {"clean": 4.15, "with_it": 4.17}, "d_band_centre_of_the_bonded_atoms_when_clean_eV": -0.3, "largest_move_of_a_slab_atom_Å": 0.48, "wavenumbers_cm-1": "1282i 34 51 61 68 83 88 121 148 270 356 395 536 634 1073", "structure_Å": "Mo1 0.00 0.00 1.45; I2 2.93 0.31 2.09; I3 -0.13 -3.03 2.13; N4 -2.01 0.13 1.31; H5 -3.20 0.78 0.99; Mo(s) -1.91 1.64 -0.20; Mo(s) 1.16 -1.29 -0.40; N(s) -0.31 0.33 -0.47; Mo(s) -1.95 -1.26 -0.19; Mo(s) 1.23 1.84 -0.21; Mo(s) 4.13 1.74 -0.29; Mo(s) 4.09 -1.13 -0.25; Mo(s) -1.82 -4.20 -0.29; Mo(s) 1.11 -4.19 -0.26"}}, "doubts": ["Some of these results are doubtful; see the notes after them."], "notes_on_the_results": {"doubts": ["Mo(NH)I2* had the program's warning on its electronic state: density in vacuum."]}, "run_times": ["a search for a fragment's poses with the learned potential PET-MAD (113 atoms): 806 s on 16 vCPUs (AMD EPYC).", "a search for a step's saddles with the learned potential PET-MAD (113 atoms): 954 s on 16 vCPUs (AMD EPYC).", "rev-vdW-DF2 search for a saddle and its ends in our DFT code, with the learned potential PET-MAD choosing the steps, 2 runs (113 atoms): 628 to 7,404 s each on 16 vCPUs (AMD EPYC, Intel Xeon).", "rev-vdW-DF2 relaxation of a slab in our DFT code (108 atoms): 56 s on 16 vCPUs (AMD EPYC).", "rev-vdW-DF2 single point on a slab in our DFT code, with a search for lower electronic states, 2 runs (108 atoms): 35 to 473 s each on 16 vCPUs (AMD EPYC, Intel Xeon).", "r²SCAN+rVV10 single point on a slab in our DFT code, with a search for lower electronic states, 2 runs (108 to 113 atoms): 239 to 332 s each on 16 vCPUs (AMD EPYC, Intel Xeon).", "optB88-vdW single point on a slab in our DFT code, with a search for lower electronic states, 2 runs (108 to 113 atoms): 123 to 247 s each on 16 vCPUs (AMD EPYC, Intel Xeon).", "RPBE single point on a slab in our DFT code, with a search for lower electronic states, 2 runs (108 to 113 atoms): 92 to 180 s each on 16 vCPUs (AMD EPYC, Intel Xeon).", "searches for saddles and their ends with a learned potential, and not DFT (113 atoms): 20 s on one shared H100.", "rev-vdW-DF2 single point on a slab in our DFT code, with a search for lower electronic states (113 atoms): 724 s on 32 vCPUs (Intel Xeon).", "rev-vdW-DF2 force constants of an adsorbate by finite differences in our DFT code (113 atoms): 1,764 s on 16 vCPUs (AMD EPYC)."]}